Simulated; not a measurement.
{"formula": "Sc6MgPt5", "space_group": "Immm", "property": "plasma frequency and Fermi velocity", "method": {"name": "r²SCAN", "program": "The DFT code and BoltzTraP2 26.3.1", "known_error": "In our tests on 28 metals, its plasma frequencies missed the measured ones by 13% in the median and were mostly too high, most of all in the magnets Fe and FeSn, at 1.7 and 2.6 times the measured."}, "notes": ["BoltzTraP2 interpolated the bands from 1173 irreducible k-points. The sums over the Fermi surface are at 300 K, without spin–orbit coupling. The plasma frequency is Drude's, unscreened. All electrons are taken to have one mean free path λ, which isn't calculated. Correlations that make electrons heavier are left out."], "structure": {"cell": {"a": 4.639, "b": 6.68, "c": 14.114}, "sites": [["Sc", "4g", 0, 0.2669, 0], ["Sc", "8l", 0, 0.2413, 0.3289], ["Mg", "2b", 0, 0.5, 0.5], ["Pt", "2c", 0.5, 0.5, 0], ["Pt", "4i", 0, 0, 0.1482], ["Pt", "4j", 0.5, 0, 0.3228]], "relaxed_in": "r²SCAN", "starting_structure": "a calculated one from the Alexandria database"}, "values": {"plasma_frequency_eV": 3.76, "rms_fermi_velocity_1e5_m_per_s": 3.85, "resistivity_times_mean_free_path_1e-16_ohm_m2": 14.8, "lowest_plasma_frequency_eV": 3.0, "highest_plasma_frequency_eV": 4.2, "resistivity_times_mean_free_path_along_best_axis_1e-16_ohm_m2": 12.4, "resistivity_times_mean_free_path_along_worst_axis_1e-16_ohm_m2": 21.7}, "ground_state": {"method": "r²SCAN", "program": "dft", "energy_above_hull_meV_per_atom": 29, "magnetic_order": "none"}, "notes_on_the_results": {"notes": ["The plasma frequency is 4.20 eV along a, 3.98 along b and 3.00 along c, with a root mean square of 3.76. On their own k-mesh, these sums have 0.67 states per eV and atom at the Fermi level.", "The resistivity times λ is 12.4 × 10⁻¹⁶ Ω m² along a, 13.1 along b and 21.7 along c, with a harmonic mean of 14.8."]}, "run_times": {"this_property": ["r²SCAN single point with band energies, 8 runs (12 atoms, 192 k-points): from 11 s (bands at 65 k-points) to 33 s (bands at 586 k-points) on 16 vCPUs (AMD EPYC), summing to 3.0 min.", "BoltzTraP2, band interpolation and Boltzmann transport, 4 runs (12 atoms, 8 bands): from 3 s (65 irreducible k-points) to 8 s (1,173 irreducible k-points) on 4 vCPUs (AMD EPYC), summing to 19 s.", "Together these used 50 vCPU-minutes."]}}